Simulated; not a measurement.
{"material": "amorphous SiO₂/largely crystalline HfO₂ with an oxide layer of 75% Ge and 25% Po", "family": "dipole layers between amorphous silica and largely crystalline hafnia", "design": {"dopant": "Po", "codopant": "Ge", "share": 75}, "added_cations_1e14_per_cm2": {"Ge": 5.44, "Po": 1.81}, "method": "Learned potentials made this structure. NEP89 quenched the two films, and PET-MAD relaxed them, and then, with every mass set to 25 u, melted the middle of the stack at 5000 K, held it at 3200 K for 4.5 ps, cooled it to 1400 K in 9 ps and then to 100 K, and relaxed it. r²SCAN at 500 eV (PAW, Γ point, dipole correction) then relaxed it for up to 12 steps, towards 0.12 eV/Å. Atoms tagged 0 stayed where the potentials put them, and those tagged 2 moved as one body. The undoped stacks' and crystalline oxides' values were calculated beforehand in the DFT code, with the same PAW files. A threshold shift is the vacuum step of a blank, which is the same stack with a layer of HfO₂, less this stack's.", "check_against_measurements": "This method missed its check: for six elements, differences between mean shifts were 0.32 V off, where 0.25 was allowed and predicting no change gives 0.44. That supports a large change's direction, and not its size. The other quantities are unchecked. No measured shift was compared for Ge. No measured shift was compared for Po.", "limits": "There is no silicon channel, gate metal or fixed charge, and the layer was put at the interface by hand. The potentials have no explicit long-range electrostatics. PET-MAD's energies favour large dipoles more than r²SCAN's do, so it probably exaggerates differences between layers. The slab's free faces can set its gap. The melt's height is fixed by an assumed volume for each oxide, which the added thickness mostly repeats.", "note": "This is one small glass. Its step scatters from glass to glass by 0.6 to 1.2 V, depending on the layer, so only the mean of many is a prediction. A state's shares are as the DFT code divides it among the atoms, and another division would give other shares.", "zero_of_the_shifts": "The blank only adds HfO₂ to HfO₂, which should shift nothing, yet its vacuum step lies 0.26 ± 0.05 V from that of the stack with no layer, for an unknown cause. So the zero of these shifts is unsure by about that much, and those from the blank were mostly more negative than the measured ones.", "threshold_shift_of_all_cells_V": {"mean": -0.609, "standard_error": 0.074, "cells": 126, "mean_from_the_stack_with_no_layer": -0.348}, "r2SCAN": {"vacuum_step_hafnia_less_silica_eV": -0.56, "slab_gap_eV": 1.884, "highest_filled_state_shares": {"O": 0.96, "Si": 0.0, "Hf": 0.04, "Po": 0.0, "Ge": 0.0}, "lowest_empty_state_shares": {"O": 0.46, "Si": 0.01, "Hf": 0.02, "Po": 0.49, "Ge": 0.02}, "threshold_shift_V": -0.96, "largest_force_left_eV_per_angstrom": 0.32, "dopants": {"Ge": {"effective_coordination_number": 4.36, "oxygen_bond_angstrom": 1.795, "share_of_its_oxygens_on_Si": 0.21, "share_of_its_oxygens_on_Hf": 0.62}, "Po": {"effective_coordination_number": 4.2, "oxygen_bond_angstrom": 2.15, "share_of_its_oxygens_on_Si": 0.38, "share_of_its_oxygens_on_Hf": 0.38}}, "Si_O_Si_bridges": 42, "oxygens_on_one_Si": 12, "O_O_bonds": 0}, "structure_from_the_learned_potentials": {"cell_angstrom": [10.5, 10.5, 30.0], "elements": "O Si O Si O O O Si O O Si Si O O Si Si O Si O Si O O O O O O Si O O Si Si O Si O O O O O O O O O Si O Si Si Si Si O O O O O O O O Si Si O O O O Si Si O O Si O O O O Si O O Hf O Hf O O O O O O O Hf Hf O Hf O O O O O O O O O O O Hf O Hf O O O Hf Hf O Hf O Hf O O O O Hf O O O O O Hf Hf Hf O Hf O Hf O O O O O Hf Hf O Hf Hf Hf O Hf O Hf O O O O O Po O Ge O O O Ge O O Ge O O O Ge O Ge Ge O O Po", "tags": "100110101110011100010110001110011100100000011001011110001000101100111110121121111111111222122111222222212111222122212121222111112221211222211122111111111111111111111111", "positions_angstrom": [[9.589, 1.896, 11.256], [8.084, 5.656, 6.916], [2.458, 1.23, 8.113], [1.163, 7.36, 12.52], [4.146, 6.409, 10.273], [4.621, 7.228, 5.822], [1.566, 3.001, 10.327], [8.967, 0.831, 7.501], [3.7, 5.719, 12.825], [6.32, 8.321, 10.975], [4.378, 1.007, 13.254], [7.81, 8.662, 7.118], [7.625, 8.585, 8.751], [8.344, 6.566, 10.887], [4.566, 5.48, 11.506], [6.783, 9.405, 9.887], [8.011, 5.58, 8.545], [2.859, 3.557, 6.084], [8.404, 7.239, 6.59], [7.076, 7.093, 11.72], [5.014, 1.647, 7.559], [9.816, 9.858, 11.228], [8.203, 0.432, 13.152], [6.356, 9.006, 6.486], [0.539, 3.223, 8.281], [4.599, 8.04, 8.285], [5.314, 2.685, 11.264], [9.59, 4.302, 10.322], [6.093, 5.84, 11.863], [5.016, 5.669, 6.236], [3.93, 6.607, 8.711], [7.539, 0.151, 10.625], [1.226, 7.368, 9.525], [4.364, 3.969, 10.989], [9.648, 1.973, 6.552], [4.716, 5.544, 7.814], [1.505, 0.451, 10.804], [10.43, 6.488, 9.269], [6.643, 5.344, 6.152], [5.637, 10.237, 9.075], [2.336, 6.854, 8.469], [2.965, 3.714, 7.695], [6.07, 1.26, 8.706], [4.422, 1.388, 11.672], [2.944, 5.845, 14.245], [10.417, 3.417, 6.762], [4.815, 8.59, 6.756], [9.059, 7.447, 13.82], [9.85, 0.458, 8.795], [10.085, 7.537, 12.575], [6.426, 8.69, 15.533], [1.87, 8.771, 12.865], [1.647, 6.968, 11.046], [3.967, 4.629, 5.489], [7.546, 1.38, 8.059], [0.984, 8.976, 9.361], [8.737, 0.538, 11.664], [3.644, 0.997, 6.971], [3.87, 9.921, 6.54], [9.304, 4.615, 6.532], [6.257, 3.002, 12.506], [1.226, 3.705, 5.78], [9.09, 5.724, 9.75], [0.043, 3.231, 11.066], [8.76, 9.914, 6.713], [3.258, 1.998, 5.724], [0.252, 10.256, 9.948], [3.646, 6.805, 15.325], [6.028, 2.366, 9.863], [9.246, 5.95, 14.436], [5.489, 10.46, 13.68], [2.073, 2.758, 8.647], [4.268, 2.31, 14.255], [3.278, 9.094, 22.69], [5.002, 5.795, 16.372], [9.757, 1.851, 18.245], [1.525, 7.98, 22.975], [1.444, 7.687, 20.879], [2.798, 10.213, 19.519], [8.322, 4.953, 17.855], [1.391, 3.959, 17.457], [8.447, 2.548, 20.91], [4.989, 2.641, 20.91], [4.879, 8.084, 20.734], [3.98, 6.322, 20.06], [0.162, 5.943, 20.387], [5.783, 5.616, 19.921], [10.276, 0.067, 24.078], [8.524, 4.164, 24.504], [5.023, 4.164, 24.511], [3.32, 7.883, 18.799], [8.527, 1.358, 24.453], [1.528, 9.418, 24.502], [8.785, 6.575, 20.46], [2.818, 4.443, 15.059], [6.559, 2.302, 18.57], [10.275, 9.094, 22.689], [8.524, 9.416, 24.504], [5.025, 6.607, 24.454], [3.277, 5.314, 24.08], [10.272, 1.317, 22.493], [3.278, 0.063, 24.081], [1.522, 6.608, 24.447], [8.128, 0.242, 19.731], [1.521, 1.36, 24.45], [10.084, 1.621, 20.204], [1.336, 8.607, 19.129], [0.057, 9.443, 17.359], [6.776, 0.065, 24.08], [3.278, 3.844, 22.689], [8.524, 2.729, 22.978], [3.843, 5.361, 18.087], [6.772, 3.845, 22.69], [3.277, 1.317, 22.498], [5.026, 9.415, 24.507], [9.92, 3.737, 17.733], [6.77, 6.568, 22.498], [10.434, 10.052, 19.677], [6.773, 9.096, 22.688], [1.493, 2.175, 20.751], [10.275, 6.566, 22.494], [8.524, 7.98, 22.978], [6.774, 5.313, 24.082], [3.381, 1.505, 20.403], [5.233, 3.708, 16.505], [7.16, 10.366, 14.757], [5.082, 0.224, 20.33], [6.198, 3.393, 14.48], [1.528, 4.166, 24.504], [3.277, 6.567, 22.496], [5.029, 1.358, 24.456], [5.321, 9.742, 17.967], [8.527, 6.605, 24.448], [5.286, 1.961, 17.268], [7.456, 6.24, 19.053], [10.276, 3.842, 22.689], [5.025, 7.977, 22.979], [1.527, 2.728, 22.976], [10.276, 5.314, 24.077], [1.548, 1.13, 16.079], [6.729, 1.515, 20.379], [7.921, 10.227, 16.951], [5.024, 2.727, 22.981], [6.774, 1.319, 22.496], [9.307, 8.725, 14.829], [1.492, 6.384, 13.763], [7.988, 8.298, 18.468], [0.053, 3.605, 15.394], [0.724, 9.733, 15.406], [6.094, 7.018, 17.55], [6.677, 8.765, 17.25], [10.275, 4.079, 19.653], [2.84, 0.504, 13.441], [6.453, 1.543, 15.653], [2.683, 4.128, 18.539], [0.438, 6.9, 18.685], [5.987, 5.306, 14.744], [9.0, 9.909, 18.396], [0.189, 3.828, 12.642], [7.591, 7.646, 13.154], [8.162, 3.368, 14.295], [1.51, 10.429, 12.463], [0.315, 0.47, 13.67], [4.387, 9.278, 19.474], [9.585, 4.263, 14.055], [2.358, 4.966, 20.1], [3.53, 2.516, 18.551], [1.841, 2.622, 14.632]]}, "structure_after_r2SCAN": {"cell_angstrom": [10.5, 10.5, 30.0], "elements": "O Si O Si O O O Si O O Si Si O O Si Si O Si O Si O O O O O O Si O O Si Si O Si O O O O O O O O O Si O Si Si Si Si O O O O O O O O Si Si O O O O Si Si O O Si O O O O Si O O Hf O Hf O O O O O O O Hf Hf O Hf O O O O O O O O O O O Hf O Hf O O O Hf Hf O Hf O Hf O O O O Hf O O O O O Hf Hf Hf O Hf O Hf O O O O O Hf Hf O Hf Hf Hf O Hf O Hf O O O O O Po O Ge O O O Ge O O Ge O O O Ge O Ge Ge O O Po", "tags": "100110101110011100010110001110011100100000011001011110001000101100111110121121111111111222122111222222212111222122212121222111112221211222211122111111111111111111111111", "positions_angstrom": [[9.668, 1.91, 11.263], [8.084, 5.656, 6.916], [2.458, 1.23, 8.113], [1.368, 7.353, 12.492], [4.222, 6.265, 10.228], [4.621, 7.228, 5.822], [1.633, 3.024, 10.3], [8.967, 0.831, 7.501], [3.861, 6.035, 12.786], [6.374, 8.365, 11.007], [4.589, 0.842, 13.366], [7.81, 8.662, 7.118], [7.625, 8.585, 8.751], [8.416, 6.631, 10.843], [4.692, 5.485, 11.542], [6.808, 9.431, 9.884], [8.011, 5.58, 8.545], [2.859, 3.557, 6.084], [8.404, 7.239, 6.59], [7.166, 7.127, 11.698], [5.014, 1.647, 7.559], [9.834, 9.852, 11.202], [8.288, 0.387, 13.11], [6.356, 9.006, 6.486], [0.539, 3.223, 8.281], [4.599, 8.04, 8.285], [5.493, 2.633, 11.352], [9.623, 4.312, 10.366], [6.23, 5.842, 11.817], [5.016, 5.669, 6.236], [3.93, 6.607, 8.711], [7.571, 0.198, 10.59], [1.232, 7.364, 9.527], [4.469, 3.901, 11.35], [9.648, 1.973, 6.552], [4.716, 5.544, 7.814], [1.527, 0.484, 10.788], [10.43, 6.488, 9.269], [6.643, 5.344, 6.152], [5.637, 10.237, 9.075], [2.336, 6.854, 8.469], [2.965, 3.714, 7.695], [6.07, 1.26, 8.706], [4.718, 1.284, 11.808], [3.23, 6.003, 14.269], [10.417, 3.417, 6.762], [4.815, 8.59, 6.756], [9.258, 7.37, 13.748], [9.85, 0.458, 8.795], [10.279, 7.401, 12.499], [6.842, 8.268, 15.453], [2.009, 8.816, 12.729], [1.772, 6.928, 11.002], [3.967, 4.629, 5.489], [7.546, 1.38, 8.059], [0.984, 8.976, 9.361], [8.791, 0.554, 11.624], [3.644, 0.997, 6.971], [3.87, 9.921, 6.54], [9.304, 4.615, 6.532], [6.63, 2.895, 12.438], [1.226, 3.705, 5.78], [9.106, 5.713, 9.743], [0.122, 3.246, 11.069], [8.76, 9.914, 6.713], [3.258, 1.998, 5.724], [0.274, 10.265, 9.943], [4.01, 6.869, 15.373], [5.966, 2.398, 9.833], [9.426, 5.877, 14.386], [5.595, 10.184, 13.795], [2.073, 2.758, 8.647], [4.644, 2.118, 14.417], [4.012, 8.605, 22.547], [5.344, 5.614, 16.241], [10.346, 1.432, 18.169], [2.26, 7.491, 22.832], [2.176, 7.203, 20.707], [3.477, 9.767, 19.436], [8.798, 4.45, 17.819], [2.094, 3.244, 17.179], [9.207, 2.052, 20.759], [5.708, 2.174, 20.761], [5.58, 7.608, 20.605], [4.529, 5.9, 19.988], [0.794, 5.555, 20.226], [6.281, 5.125, 19.779], [11.011, -0.422, 23.935], [9.259, 3.676, 24.361], [5.758, 3.675, 24.369], [3.99, 7.448, 18.677], [9.262, 0.87, 24.31], [2.262, 8.93, 24.359], [9.407, 6.107, 20.29], [3.256, 4.533, 14.964], [7.321, 1.948, 18.483], [11.01, 8.606, 22.546], [9.259, 8.928, 24.361], [5.76, 6.118, 24.312], [4.012, 4.825, 23.937], [11.007, 0.828, 22.35], [4.012, -0.425, 23.938], [2.257, 6.12, 24.304], [8.798, -0.286, 19.641], [2.256, 0.871, 24.308], [10.816, 1.034, 20.095], [2.014, 8.17, 18.979], [0.507, 8.99, 17.202], [7.51, -0.424, 23.937], [4.013, 3.356, 22.546], [9.258, 2.24, 22.835], [4.246, 4.994, 17.913], [7.506, 3.357, 22.548], [4.012, 0.829, 22.355], [5.761, 8.926, 24.364], [10.382, 3.293, 17.63], [7.505, 6.079, 22.355], [11.141, 9.563, 19.57], [7.508, 8.607, 22.545], [2.196, 1.712, 20.591], [11.01, 6.078, 22.351], [9.259, 7.491, 22.835], [7.509, 4.825, 23.939], [4.098, 1.038, 20.298], [5.879, 3.534, 16.483], [7.419, 10.019, 14.662], [5.793, -0.236, 20.233], [6.603, 3.192, 14.422], [2.263, 3.678, 24.361], [4.011, 6.079, 22.354], [5.764, 0.869, 24.314], [5.904, 9.285, 17.878], [9.261, 6.117, 24.305], [5.97, 1.777, 17.229], [7.969, 5.791, 18.964], [11.011, 3.354, 22.546], [5.76, 7.489, 22.836], [2.262, 2.24, 22.834], [11.011, 4.826, 23.934], [1.761, 0.745, 16.117], [7.45, 1.07, 20.256], [8.377, 9.835, 16.887], [5.759, 2.238, 22.838], [7.509, 0.831, 22.354], [9.556, 8.654, 14.714], [1.73, 6.53, 13.865], [8.569, 7.814, 18.315], [0.429, 3.672, 15.44], [1.085, 9.536, 15.271], [6.646, 6.573, 17.44], [7.223, 8.332, 17.144], [11.06, 3.747, 19.367], [2.984, 0.555, 13.449], [6.927, 1.244, 15.56], [3.275, 3.653, 18.444], [1.093, 6.494, 18.516], [6.177, 5.079, 14.55], [9.534, 9.414, 18.237], [0.409, 3.815, 12.622], [7.785, 7.663, 13.104], [8.564, 3.238, 14.356], [1.64, 10.509, 12.459], [0.464, 0.391, 13.72], [5.061, 8.829, 19.389], [9.914, 4.218, 14.067], [2.96, 4.453, 19.996], [4.199, 2.104, 18.427], [2.306, 2.641, 15.125]]}, "run_times": ["melt and quench of 2 cells with the learned potential PET-MAD, 64 runs (168 atoms): 3,401 to 5,595 s each on 4 vCPUs (AMD EPYC, Intel Xeon).", "r²SCAN relaxation, 128 runs (168 atoms): 415 to 2,333 s each on 16 vCPUs (AMD EPYC, Intel Xeon).", "HSE06 single point, 4 runs (168 atoms): 967 to 1,011 s each on 16 vCPUs (AMD EPYC)."]}